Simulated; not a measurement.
{"formula": "NaTbSeS", "space_group": "R3m", "property": "band gap", "method": {"name": "HSE06, without phonons or spin–orbit coupling", "program": "our DFT code", "known_error": "In our tests on six semiconductors with 4f electrons in the core, HSE06's gap was narrower than the measured one, mostly an edge of absorption, by 0.35 eV on average and by up to 0.6."}, "notes": ["Real 4f levels can lie within the gap, and absorb light below it.", "Coordinates of k are in the reciprocal axes of the conventional cell.", "The remaining notes are on the crystal's structure and ground state.", "Tb is calculated as trivalent, with its 4f electrons held in the core, so their moment and levels are left out. Its PAW file is pslibrary's, regenerated with an added f projector that was set by agreement with VASP."], "values": {"band_gap_eV": 2.8, "gap_type": "indirect", "valence_top_at": "Γ", "conduction_bottom_at": "zone-boundary point k = (0, 0.5, 1)", "least_direct_gap_eV": 3.69, "least_direct_gap_at": "zone-boundary point k = (0, 0.5, 1)"}, "structure": {"cell": {"a": 4.065, "c": 20.335}, "sites": [["Na", "3a", 0, 0, 0], ["Tb", "3a", 0, 0, 0.4943], ["Se", "3a", 0, 0, 0.242], ["S", "3a", 0, 0, 0.7552]], "relaxed_in": "r²SCAN", "starting_structure": "a calculated one from the Alexandria database"}, "ground_state": {"method": "r²SCAN", "program": "our DFT code", "energy_above_hull_meV_per_atom": 5, "band_gap_eV": 2.33, "magnetic_order_without_4f_moments": "none"}, "run_times": {"this_property": ["Our DFT code, HSE06 single point with band energies (4 atoms, 108 k-points, bands at 2 k-points): 15 s on 16 vCPUs (AMD EPYC)."]}}